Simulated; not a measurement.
{"step": "AlH2(Cp)* → AlH(Cp)* + H*", "abbreviations": {"Cp": "cyclopentadienyl, C5H5"}, "face": "η₂-CuAl(001)", "about": "Part of a network of reactions for the thermal atomic layer deposition of CuAl on itself. The slab was cut from the crystal at rev-vdW-DF2's lattice (a = 12.064, b = 4.085, c = 6.914 Å), and is 11.3 Å thick, with its lowest 70% of atoms held and Al and Cu outermost. That cell is monoclinic, with β = 124.9°. In rev-vdW-DF2 it had the lowest surface energy of 43 endings of 6 low-index faces that aren't polar, each in its smallest cell, at chemical potentials midway between those of the film's equilibria with its two neighbouring solids. In rev-vdW-DF2's tests of this slab with Cl, CO and an adatom, a finer k-mesh than the energies' moved an energy of adsorption by up to 0.02 eV (1.6%), a wider cell (where the site was the same) by 0.01 eV (1.1%), and more held layers by 0.05 eV (3.6%), where the percentages are of those energies' mean size. The film is taken to be this form of the crystal, though it may grow in another, or be amorphous.", "method": "Plane-wave PAW DFT in our DFT code. rev-vdW-DF2 made the structures and vibrations, from starts that learned potentials proposed, and r²SCAN+rVV10, optB88-vdW and RPBE are single points on those structures. optB88-vdW is close kin to rev-vdW-DF2, so their agreement shows little, and RPBE has no dispersion, so it binds large fragments too weakly. A star marks what is adsorbed. Each fragment is alone in its cell on a clean face, where a film that grows is crowded and rough. Energies are electronic, with no zero-point energy unless they say so. The slab is Al60Cu55, with its lowest 80 atoms held, in a cell of 1.23 nm² by 30 Å, with a dipole correction. Its k-mesh is 2×2 shifted for structures and 3×3 shifted for energies, which are extrapolated from a Gaussian smearing of 0.2 eV. Each energy had a search for lower electronic states. rev-vdW-DF2's also tested for a magnet, and the other methods have spin only where it found one. Wavenumbers are with the slab held still, so by the reduced mass the stretch of a bond to one of its atoms is too low, by up to about half where that atom is much the lighter. Reactants and products are each at their lowest found, and apart, from runs that aren't among those timed here. Free molecules and solids were relaxed in rev-vdW-DF2 too, in cells and meshes of their own, and each method has one cutoff for them and the slab. Atoms count as bonded within 1.22 times the sum of their covalent radii plus 0.1 Å, and hollows of different stacking aren't told apart.", "search": "The learned potential PET-MAD began 18 scans and 40 guesses with the bonds half made, and refined the lowest, which it also tried at 24 other places. Another learned potential climbed from 32 copies of the lowest tops. DFT tried 4 of the lowest paths, and a lower one may exist. Moves between sites and conformers are taken to be faster than the step. One calculator jumped between all these structures, which is the likely cause of any warning on its trajectory's energy.", "known_errors": ["Against 15 barriers of small molecules on Ru, Rh, Ir and NiAl, derived from measurements (three are those of functionals that match molecular beams, one of them RPBE), the mean absolute error was 0.41 eV (46% of the mean size) in rev-vdW-DF2, 0.50 (55%) in r²SCAN+rVV10, 0.35 (39%) in optB88-vdW and 0.16 (18%) in RPBE. On average rev-vdW-DF2 put the 7 from the gas 0.56 eV (77%) too low, the 5 splittings on the surface 0.29 eV (31%) too low and the 3 recombinations 0.28 eV (22%) too high. In rev-vdW-DF2, 29 differences between them of over 0.2 eV (0.87 on average) were 58% off, and 86% had the right sign. So rev-vdW-DF2 missed our pass mark (0.2 eV and 25%, with differences under 50% off and 85% right in sign). RPBE met it. Trends between faces are barely tested. No measured case had a halogen, a precursor or a large ligand, or was on Mo or a silicide.", "In all 26 whole reactions that were checked against tabulated enthalpies (of metal halides, carbonyls and RuO₄), all four methods put the way from the gaseous precursor to the film too far uphill, by a mean 1.6 to 1.9 eV a molecule (47% to 57% of the mean size). Their spread doesn't show this error, and how it's shared among the steps is unknown.", "A random 162 steps were searched again on PET-MAD alone, about three times as hard and from another seed. In rev-vdW-DF2 its top was over 0.1 eV lower (about 14% of a typical barrier) in 24, and that much higher in 11. Only 10 of the lower ones were converged saddles that lead to the products, and those were at most 0.5 eV lower.", "As a test of the program alone, VASP made r²SCAN+rVV10 single points on the same structures for 1099 steps of smaller fragments without spin. Its barriers differed from our DFT code's by a mean 0.004 eV (0.6% of their mean size), and by at most 0.03."], "outcome": "In DFT a rough band between a minimum of the reactants and one of the products showed no saddle above both, so the top is the highest minimum on it.", "top_above_the_reactants_eV": {"rev-vdW-DF2": 0.36, "r²SCAN+rVV10": 0.4, "optB88-vdW": 0.37, "RPBE": 0.2, "range": "0.20 eV, 60% of their mean size (0.04 eV without RPBE)"}, "top_above_the_free_molecule_eV": {"rev-vdW-DF2": -1.79, "r²SCAN+rVV10": -1.99, "optB88-vdW": -1.82, "RPBE": -1.1, "range": "0.89 eV, 53% of their mean size (0.20 eV without RPBE)", "signs": "agree"}, "reaction_energy_eV": {"rev-vdW-DF2": 0.23, "r²SCAN+rVV10": 0.42, "optB88-vdW": 0.17, "RPBE": 0.21, "range": "0.25 eV, 97% of their mean size (0.25 eV without RPBE)", "signs": "agree"}, "rates": {"about": "By transition-state theory, at kT/h over the highest in free energy of the top and the two sides, with no tunnelling, diffusion or count of equivalent paths. Where two fragments meet, a constant is per site, and is to be multiplied by both coverages. The adsorbate's atoms vibrate harmonically on a rigid slab, with imaginary modes and those under 50 cm⁻¹ raised to that, which understates the entropy of what is loosely bound.", "°C": [200, 300, 400], "forward": {"rev-vdW-DF2_zero_point_change_to_the_top_eV": -0.04, "rev-vdW-DF2_prefactor_over_the_top_at_300_°C_per_s": "3.7e+13", "log10_rate_constant_per_s": {"rev-vdW-DF2": [10.0, 10.7, 11.2], "r²SCAN+rVV10": [9.1, 10.0, 10.6], "optB88-vdW": [9.9, 10.6, 11.2], "RPBE": [11.4, 11.8, 12.2], "range": [2.3, 1.8, 1.6], "range_without_RPBE": [0.9, 0.7, 0.6]}}, "backward": {"rev-vdW-DF2_zero_point_change_to_the_top_eV": 0.0, "rev-vdW-DF2_prefactor_over_the_top_at_300_°C_per_s": "2.2e+13", "log10_rate_constant_per_s": {"rev-vdW-DF2": [11.8, 12.2, 12.4], "r²SCAN+rVV10": [13.0, 13.1, 13.1], "optB88-vdW": [11.1, 11.5, 11.9], "RPBE": [13.0, 13.1, 13.1], "range": [1.9, 1.6, 1.2], "range_without_RPBE": [1.9, 1.6, 1.2]}}, "from_the_gas": {"about": "Of an ideal gas that is trapped at every collision, and then either leaves or takes this step, on 15 sites a nm².", "collisions_per_site_and_s_at_10_Pa": [8300.0, 7600.0, 7000.0], "log10_chance_per_collision": {"rev-vdW-DF2": [0.0, 0.0, 0.0], "r²SCAN+rVV10": [0.0, 0.0, 0.0], "optB88-vdW": [0.0, 0.0, 0.0], "RPBE": [0.0, 0.0, 0.0], "range": [0.0, 0.0, 0.0], "range_without_RPBE": [0.0, 0.0, 0.0]}}}, "in_rev-vdW-DF2": {"apart": {"AlH2(Cp)*": "Al to 3 Al and 2 Cu; H to 1 Al (×2)", "AlH(Cp)*": "Al to 3 Al and 2 Cu; H to 1 Al", "H*": "H to 1 Al"}, "along_the_path": {"before": {"eV_against_the_top_on_the_structures_mesh": -0.12, "parting_Al1–H12_Å": 1.78, "bonded": "Al to 2 Al and 1 Cu; H to 1 Al (×2)"}, "top": {"eV_against_the_top_on_the_structures_mesh": 0.0, "parting_Al1–H12_Å": 2.72, "bonded": "Al to 2 Al and 1 Cu; H to 1 Al (×2)"}, "after": {"eV_against_the_top_on_the_structures_mesh": 0.0, "parting_Al1–H12_Å": 2.72, "bonded": "Al to 2 Al and 1 Cu; H to 1 Al (×2)"}}, "at_the_top": {"bonds_to_the_slab_Å": {"Al1–Cu(s)": [2.32], "Al1–Al(s)": [2.81, 3.13], "H12–Al(s)": [1.63], "H13–Al(s)": [1.7]}, "own_bonds_Å": {"Al1–C2": 2.17, "Al1–C4": 2.3, "C2–C4": 1.43, "Al1–C6": 2.41, "C4–C6": 1.41, "Al1–C8": 2.35, "C6–C8": 1.42, "Al1–C10": 2.21, "C2–C10": 1.43, "C8–C10": 1.42, "Al1–H13": 1.95}, "bader_charge_e": -0.55, "bader_charges_e": {"Al1": 1.77, "C2": -0.29, "C4": -0.19, "C6": -0.15, "C8": -0.19, "C10": -0.24}, "work_function_eV": {"clean": 4.09, "with_it": 3.8}, "d_band_centre_of_the_bonded_atoms_when_clean_eV": -3.45, "largest_move_of_a_slab_atom_Å": 0.35, "wavenumbers_cm-1": "29 37 42 60 118 170 186 226 405 462 494 537 589 593 768 779 783 808 836 840 873 883 1000 1003 1052 1054 1115 1244 1339 1345 1409 1418 1429 1657 3124 3134 3141 3148 3156", "structure_Å": "Al1 0.00 0.00 2.12; C2 0.37 0.21 4.24; H3 0.95 1.07 4.58; C4 0.87 -1.09 3.94; H5 1.92 -1.38 3.95; C6 -0.22 -1.91 3.57; H7 -0.15 -2.94 3.22; C8 -1.40 -1.13 3.63; H9 -2.40 -1.46 3.36; C10 -1.05 0.18 4.06; H11 -1.73 1.02 4.19; H12 2.68 0.32 1.84; H13 -0.45 1.87 1.83; Cu(s) 0.06 -0.55 -0.14; Al(s) -0.92 1.82 0.19; Al(s) 2.55 -0.23 0.31"}}, "notes": ["Another path has a saddle in rev-vdW-DF2, at +0.13 eV from this top.", "No barrier was sought between the gas and its adsorbed state."], "run_times": ["a search for a fragment's poses with the learned potential PET-MAD (128 atoms): 979 s on 16 vCPUs (AMD EPYC).", "a search for a step's saddles with the learned potential PET-MAD (128 atoms): 2,265 s on 16 vCPUs (Intel Xeon).", "rev-vdW-DF2 search for a saddle and its ends in our DFT code, with the learned potential PET-MAD choosing the steps, 2 runs (128 atoms): 447 to 2,428 s each on 16 vCPUs (AMD EPYC).", "rev-vdW-DF2 relaxation of a slab in our DFT code (115 atoms): 109 s on 16 vCPUs (Intel Xeon).", "rev-vdW-DF2 single point on a slab in our DFT code, with a search for lower electronic states, 3 runs (115 to 128 atoms): 36 to 927 s each on 16 vCPUs (AMD EPYC, Intel Xeon).", "r²SCAN+rVV10 single point on a slab in our DFT code, with a search for lower electronic states, 2 runs (115 to 128 atoms): 228 to 329 s each on 16 vCPUs (AMD EPYC, Intel Xeon).", "optB88-vdW single point on a slab in our DFT code, with a search for lower electronic states, 2 runs (115 to 128 atoms): 109 to 135 s each on 16 vCPUs (Intel Xeon).", "RPBE single point on a slab in our DFT code, with a search for lower electronic states, 2 runs (115 to 128 atoms): 51 to 85 s each on 16 vCPUs (AMD EPYC).", "searches for saddles and their ends with a learned potential, and not DFT (128 atoms): 27 s on one shared H100.", "rev-vdW-DF2 force constants of an adsorbate by finite differences in our DFT code, 3 runs (128 atoms): 565 to 941 s each on 16 vCPUs (AMD EPYC, Intel Xeon)."]}